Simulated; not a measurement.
{"formula": "Pt2Ge", "space_group": "P-62m", "property": "Seebeck coefficient against doping and temperature", "of": {"carriers": "holes"}, "method": {"name": "Boltzmann equation at a constant relaxation time, on r²SCAN's bands with spin–orbit coupling", "program": "The DFT code and BoltzTraP2 26.3.1", "known_error": "In our tests on six undoped semimetals at 300 K, it had the wrong sign in four, and missed the measured coefficients by 9 to 177 μV/K. In later tests with the DFT code on ScAs and WSi₂, whose bands overlap by over 1 eV, it had the right signs, and missed their small coefficients by up to 7 μV/K. Our only test on a doped crystal whose bands overlap by over 0.1 eV in r²SCAN was Cu₃SbSe₄, which is really a semiconductor, and there it missed measured coefficients by up to 340 μV/K."}, "notes": ["Each mass is that of one parabolic band with as many holes and the same conductivity or Seebeck coefficient. Those are of the holes alone, and count the undoped crystal's own among them.", "The values without an axis are for grains of all orientations side by side.", "While one sign of carrier conducts, the coefficient depends on how the relaxation time changes with energy, and not on its length. The second set of values has scattering in proportion to the density of states, which in doped crystals missed measurements by more, nearly always falling short, and sometimes had the wrong sign. Among undoped semimetals it had the measured sign in CoSi, NbP, NbAs, TaAs and ScAs, but on r²SCAN's bands not in Fe₂VAl.", "Doping only moves the Fermi level in the static crystal's bands, which is crude at 10²¹ per cm³. Phonon drag and polarons are left out, and whether the crystal can be so doped or so heated isn't calculated.", "The remaining notes are on the crystal's structure and ground state.", "A real form can lie above another if it is made at high pressure or temperature. DFT can also misrank two forms, as r²SCAN puts rutile above anatase, and hcp Co above bcc."], "caution": "Some of these results are doubtful; see the notes after them.", "values": {"net_doping_per_cm3": [1e+18, 1e+19, 1e+20, 1e+21], "seebeck_coefficient_microvolt_per_K": {"300 K": [3, 3, 3, 3], "600 K": [6, 6, 6, 6], "900 K": [8, 8, 8, 8]}, "seebeck_coefficient_with_scattering_by_density_of_states_microvolt_per_K": {"300 K": [-6, -6, -6, -7], "600 K": [-11, -11, -11, -14], "900 K": [-16, -16, -17, -21]}, "seebeck_coefficient_by_axis_microvolt_per_K": {"a": {"300 K": [2, 2, 2, 3], "600 K": [4, 4, 4, 5], "900 K": [5, 5, 5, 7]}, "c": {"300 K": [4, 4, 4, 3], "600 K": [8, 8, 8, 6], "900 K": [12, 12, 12, 9]}}, "conductivity_over_relaxation_time_1e18_per_ohm_m_s": {"300 K": [320, 320, 320, 330], "600 K": [320, 320, 320, 330], "900 K": [320, 320, 320, 330]}, "conductivity_over_relaxation_time_by_axis_1e18_per_ohm_m_s": {"a": {"300 K": [250, 250, 250, 250], "600 K": [250, 250, 250, 260], "900 K": [250, 250, 250, 260]}, "c": {"300 K": [470, 470, 470, 480], "600 K": [460, 460, 460, 480], "900 K": [460, 460, 460, 470]}}, "undoped_seebeck_coefficient_microvolt_per_K": {"300 K": 3, "600 K": 6, "900 K": 8}, "undoped_seebeck_coefficient_with_scattering_by_density_of_states_microvolt_per_K": {"300 K": -6, "600 K": -11, "900 K": -16}, "undoped_seebeck_coefficient_by_axis_microvolt_per_K": {"a": {"300 K": 2, "600 K": 4, "900 K": 5}, "c": {"300 K": 4, "600 K": 8, "900 K": 12}}, "undoped_conductivity_over_relaxation_time_1e18_per_ohm_m_s": {"300 K": 320, "600 K": 320, "900 K": 320}, "undoped_conductivity_over_relaxation_time_by_axis_1e18_per_ohm_m_s": {"a": {"300 K": 250, "600 K": 250, "900 K": 250}, "c": {"300 K": 470, "600 K": 460, "900 K": 460}}, "undoped_carriers_of_each_sign_per_cm3": {"300 K": 2.2e+21, "600 K": 2.2e+21, "900 K": 2.3e+21}, "fermi_level_below_the_valence_band_top_eV": {"300 K": [0.52, 0.52, 0.53, 0.59], "600 K": [0.52, 0.52, 0.52, 0.59], "900 K": [0.51, 0.51, 0.52, 0.58]}, "conductivity_mass_in_electron_masses": {"300 K": [0.33, 0.33, 0.33, 0.37], "600 K": [0.34, 0.34, 0.34, 0.38], "900 K": [0.35, 0.35, 0.36, 0.4]}, "seebeck_mass_in_electron_masses": {"300 K": [0.85, 0.85, 0.85, 0.84], "600 K": [0.87, 0.87, 0.87, 0.86], "900 K": [0.9, 0.9, 0.9, 0.88]}, "highest_power_factor_over_relaxation_time_1e10_W_per_m_K2_s": {"300 K": 0.28, "600 K": 1.1, "900 K": 2.2}, "doping_at_that_power_factor_per_cm3": {"300 K": 1e+17, "600 K": 1e+17, "900 K": 1e+17}, "seebeck_coefficient_at_that_power_factor_microvolt_per_K": {"300 K": 3, "600 K": 6, "900 K": 8}, "overlap_of_these_bands_eV": 1.48}, "structure": {"cell": {"a": 6.724, "c": 3.558}, "sites": [["Pt", "3f", 0.3782, 0, 0], ["Pt", "3g", 0.7171, 0, 0.5], ["Ge", "1a", 0, 0, 0], ["Ge", "2d", "1/3", "2/3", 0.5]], "relaxed_in": "r²SCAN", "starting_structure": "a calculated one from the Materials Project"}, "ground_state": {"method": "r²SCAN", "program": "dft", "energy_above_hull_meV_per_atom": 69, "magnetic_order": "none"}, "notes_on_the_results": {"notes": ["The undoped crystal's own electrons and holes change the coefficient by 10 μV/K or more up to 10²¹ per cm³ at 300 K, up to 10²¹ at 600 K and up to 10²¹ at 900 K, and the second set's often at heavier doping and lower temperature too. Those values hang on the overlap, and on giving electrons and holes the same relaxation time. HSE06 gives these bands no gap.", "The bands have an overlap of 1.48 eV, against an overlap of 1.41 eV without spin–orbit coupling. A narrow gap or an overlap can change much with the method, and these results with it.", "Within 0.3 eV of their top, the valence bands have maxima at a point near k = (0.43, 0, 0.19) (12 valleys, with one spin) and at a point near k = (0.23, 0.2, 0.18) (12 valleys, with one spin, 0.18 eV lower). Here k is in the reciprocal axes of the conventional cell. Valleys with a barrier of under 15 meV between them count as one. Where the coupling parts the spins, a valley that is named for a point may lie beside it.", "BoltzTraP2 interpolated the bands from 743 k-points that symmetry leaves distinct, and misses further points in and around the overlap by about 4 meV.", "If the real crystal has a gap, even HSE06 may leave it too narrow or closed, since the structure was relaxed without one, which can move the bonds that set it.", "The undoped values hang on the overlap, and the coefficient above all on the assumption that electrons and holes have the same relaxation time. At 300, 600 and 900 K the two sets disagree even in its sign, so the bands alone don't settle it.", "The highest power factor is sought among the dopings of 10¹⁷ to 10²¹ per cm³ that give the coefficient the carriers' own sign, and leave the Fermi level within 0.5 eV of the overlap. At 300, 600 and 900 K it is still rising at one of those limits. At 300, 600 and 900 K its coefficient is under 100 μV/K in size, so the carriers' own conduction of heat would leave a poor thermoelectric.", "The remaining notes are on the crystal's structure and ground state.", "The crystal lies 69 meV per atom above another structure of this formula, one built by analogy with a form of Pt₂Si, in space group I4/mmm."]}, "run_times": {"this_property": ["r²SCAN+SOC single point with band energies, 5 runs (9 atoms, 432 k-points): from 33 s (bands at 42 k-points) to 60 s (bands at 247 k-points) on 16 vCPUs (AMD EPYC), summing to 3.8 min.", "BoltzTraP2, band interpolation and Boltzmann transport (9 atoms, 24 bands, 743 irreducible k-points): 65 s on 4 vCPUs (AMD EPYC).", "BoltzTraP2, band interpolation and search for valleys (9 atoms, 24 bands, 743 irreducible k-points): 44 s on 4 vCPUs (AMD EPYC).", "Together these used 68 vCPU-minutes."]}}